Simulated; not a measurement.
{"formula": "Mg3Ni3PtO8", "space_group": "R-3m", "property": "band gap", "method": {"name": "HSE06, without phonons or spin–orbit coupling, but for the values that name the coupling", "program": "dft", "known_error": "In our tests on 44 magnetic insulators of 3d metals, HSE06 missed the measured gap, mostly an edge of absorption, by 0.7 eV on average, and was usually too wide."}, "notes": ["Whether the gap is direct is judged in the zone of the magnetic cell, which is twice as large as the crystal's primitive cell and folds its bands.", "Excitations within a partly filled d shell can absorb light far below this gap.", "That is with the moments along c, and is only an estimate, since a magnet's band edges may be other states in the two methods.", "The remaining notes are on the crystal's structure and ground state.", "r²SCAN+U can choose the wrong magnetic order, or give one to a crystal that really has none."], "values": {"band_gap_eV": 4.15, "gap_type": "indirect", "least_direct_gap_eV": 4.33, "band_gap_with_spin_orbit_eV": 4.07, "sizes_of_the_largest_moments_within_atomic_spheres_μB": {"Ni": 1.72, "O": 0.12}}, "structure": {"cell": {"a": 5.987, "c": 14.531}, "sites": [["Mg", "9d", 0.5, 0, 0.5], ["Ni", "9e", 0.5, 0, 0], ["Pt", "3a", 0, 0, 0], ["O", "6c", 0, 0, 0.2484], ["O", "18h", 0.1593, 0.8407, 0.0795]], "relaxed_in": "r²SCAN+U (U = 2.4 eV on Ni)", "starting_structure": "a calculated one from the Alexandria database"}, "ground_state": {"method": "r²SCAN+U", "program": "dft", "energy_above_hull_meV_per_atom": 24, "band_gap_eV": 2.87, "band_gap_with_spin_orbit_eV": 2.79, "magnetic_order": "antiferromagnetic"}, "notes_on_the_results": {"notes": ["The gap with spin–orbit coupling is HSE06's, less the 0.08 eV that the coupling takes from the gap in r²SCAN+U on this structure."]}, "run_times": {"this_property": ["HSE06 single point with band energies (30 atoms, 36 k-points, bands at 3 k-points, spin-polarised): 84 s on 16 vCPUs (AMD EPYC)."]}}